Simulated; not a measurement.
{"formula": "Ti2GaN", "space_group": "P6_3/mmc", "property": "relaxed structure and ground state", "method": {"name": "BLYP", "program": "dft", "in_general": "The crystal is relaxed with density functional theory in a plane-wave PAW code, using BLYP, a GGA functional, with spin. DFT starts from a learned potential's guess (PET-MAD or PET-OMat) where that lies near the starting structure, and from the starting structure too where the guess goes far. A few collinear magnetic orders are tried wherever a moment survives, and the relaxation keeps the starting symmetry unless such an order lowers it. All this is at 0 K, for perfectly ordered crystals, without zero-point energy, spin–orbit coupling, a Hubbard U or long-range dispersion forces."}, "structure": {"cell": {"a": 3.06, "c": 13.412}, "sites": [["Ti", "4f", "1/3", "2/3", 0.5863], ["Ga", "2c", "1/3", "2/3", 0.25], ["N", "2a", 0, 0, 0]], "relaxed_in": "BLYP", "starting_structure": "a calculated one from the Materials Project", "before_relaxation": {"space_group": "P6_3/mmc", "cell": {"a": 3.001, "c": 13.27}, "sites": [["Ti", "4f", "1/3", "2/3", 0.5872], ["Ga", "2c", "1/3", "2/3", 0.25], ["N", "2a", 0, 0, 0]]}}, "values": {"volume_Å3_per_atom": 13.6, "density_g_per_cm3": 5.48, "formation_energy_eV_per_atom": -1.111, "band_gap_eV": 0.0, "magnetic_order": "none"}, "notes_on_the_results": {"notes": ["Relaxed Ti₂GaN: space group P6_3/mmc, 8 atoms in the primitive cell, 13.60 Å³ per atom, 5.48 g/cm³", "Neighbours: Ti has 3 N at 2.11 Å, 3 Ga at 2.82 Å and 9 Ti (3 at 2.91 and 6 at 3.06 Å). Ga has 6 Ti at 2.82 Å and 6 Ga at 3.06 Å [anticuboctahedron]. N has 6 Ti at 2.11 Å [NTi₆ octahedron].", "Formation energy: −1.111 eV per atom, from hcp Ti (space group P6_3/mmc), α-Ga (space group Cmce) and N₂ molecules.", "Magnetism: no moments. No lower state came from starting with parallel spins.", "Band gap (BLYP): none, so it is a metal. The density of states at the Fermi level, averaged over about 0.1 eV, is 0.46 per eV per atom."]}, "run_times": {"this_calculation": ["BLYP single point, 5 runs (8 atoms): from 5 s (128 k-points, spin-polarised) to 8 s (1,024 k-points) on 4 vCPUs (AMD EPYC), summing to 30 s.", "BLYP relaxation, 2 runs (8 atoms): 9 s (432 k-points, 6 steps) and 9 s (1,024 k-points, 4 steps) on 4 vCPUs (AMD EPYC).", "BLYP single point with band energies (8 atoms, 507 k-points, bands at 164 k-points): 8 s on 4 vCPUs (AMD EPYC).", "Together these used 3.7 vCPU-minutes."]}}